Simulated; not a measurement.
{"formula": "BaCd(SO4)2", "space_group": "C2/m", "property": "Bader charges", "method": {"name": "r²SCAN, with Bader's analysis of the density", "program": "our DFT code", "known_error": "In our tests on over 100 crystals, our DFT code's and VASP's mean charges of an element differed by 0.01 e in the median, and by about 0.3 e at most, in perchlorates, where our DFT code's match a calculation with all the electrons."}, "notes": ["A Bader charge is not an oxidation state: in a salt it's usually smaller, and in an alloy it also counts how the atoms share the space.", "Our own script averages the atoms' charges, and gives any maximum of the density on a bond between two like atoms of a non-metal or metalloid to those atoms.", "The remaining notes are on the crystal's structure and ground state.", "The gap in r²SCAN is typically 20 to 30% too narrow, by our tests."], "values": {"mean_charges_e": {"Ba": 1.73, "Cd": 1.51, "S": 4.08, "O": -1.43}, "mean_basin_volumes_Å3": {"Ba": 25.3, "Cd": 14.3, "S": 3.6, "O": 16.2}}, "structure": {"cell": {"a": 8.336, "b": 5.366, "c": 8.118, "beta": 94.35}, "sites": [["Ba", "2a", 0, 0, 0], ["Cd", "2c", 0, 0, 0.5], ["S", "4i", 0.3812, 0, 0.7235], ["O", "4i", 0.2619, 0, 0.5827], ["O", "4i", 0.3116, 0, 0.8867], ["O", "8j", 0.0155, 0.2739, 0.2836]], "relaxed_in": "r²SCAN", "starting_structure": "a calculated one from the Alexandria database"}, "ground_state": {"method": "r²SCAN", "program": "our DFT code", "energy_above_hull_meV_per_atom": 28, "magnetic_order": "none"}, "notes_on_the_results": {"notes": ["The basins leave out 2% of the cell, where the density is under 0.001 electrons per bohr³."]}, "run_times": {"this_property": ["Our DFT code, r²SCAN single point with Bader charges (12 atoms, 240 k-points): 50 s on 4 vCPUs (Intel Xeon)."]}}